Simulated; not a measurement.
{"formula": "YInV2O8", "space_group": "I-4m2", "property": "orbital make-up of the electronic states", "method": {"name": "r²SCAN, with Löwdin's projections of the states", "program": "our DFT code", "known_error": "In our tests on 61 crystals, our DFT code and VASP agreed within 0.05 eV on a centre and 1 point on a share nine times in ten, but another choice of orbitals often changes a share by 10 to 60% of itself, and typically moves a centre by 0.1 eV, or by 0.3 for an early metal's d and 0.7 for a metal's p."}, "notes": ["Our DFT code projects the states on free atoms' orbitals, made orthogonal by Löwdin's method, and our own script averages over energy, so counts and shares are approximate.", "A shell's centre is the mean energy of the middle 80% of its filled states, over all its element's atoms, and its marks are the means around their 10% and 90% points. Its count includes its share of the bonds, so a formally empty shell has one too.", "What a shell has below the lowest energy that is counted, as in the 2s bands of N, O and F, is left out, so its count can be short.", "Energies are from the valence-band top, and states are counted down to −12 eV, or −17 for In 5s. A shell may have gaps between its marks, so its centre is a mean and needn't be a level. Weight in a distant band can pull a mark far out, and the centre too.", "The shares of the highest filled and the lowest empty state are means over any states that are degenerate with them. Those within 0.3 eV can differ, since a flatter band nearby can outweigh that state.", "The rest of the states lies in shells that aren't named, such as most elements' outer s, or in no orbital, as between the atoms. Most metals' empty p shells aren't projected on, so their neighbours' counts and shares take in part of that weight.", "The d shell of Y is wide enough to take in part of the neighbours' states, so its weight in the filled states can be too high.", "These states are calculated without spin–orbit coupling, which would split In 5p.", "The remaining notes are on the crystal's structure and ground state.", "In our tests on thirteen oxides of pentavalent V, the gap in r²SCAN was from 13% narrower than the measured one to 30% wider, and more often wider."], "structure": {"cell": {"a": 6.983, "c": 6.282}, "sites": [["Y", "2a", 0, 0, 0], ["In", "2c", 0, 0.5, 0.25], ["V", "2b", 0, 0, 0.5], ["V", "2d", 0, 0.5, 0.75], ["O", "8i", 0.1905, 0, 0.6718], ["O", "8i", 0.3134, 0, 0.0758]], "relaxed_in": "r²SCAN", "starting_structure": "a calculated one from the Alexandria database"}, "values": {"filled_shells": {"Y 4d": {"electrons_per_atom": 1.1, "centre_eV": -2.59, "lower_mark_eV": -4.0, "upper_mark_eV": -1.0}, "In 5s": {"electrons_per_atom": 0.5, "centre_eV": -5.25, "lower_mark_eV": -5.9, "upper_mark_eV": -3.3}, "In 5p": {"electrons_per_atom": 0.6, "centre_eV": -3.59, "lower_mark_eV": -4.2, "upper_mark_eV": -1.6}, "V 3d": {"electrons_per_atom": 2.9, "centre_eV": -3.08, "lower_mark_eV": -4.2, "upper_mark_eV": -1.8}, "O 2p": {"electrons_per_atom": 4.8, "centre_eV": -2.01, "lower_mark_eV": -4.0, "upper_mark_eV": -0.5}}, "shares_within_0.3_eV_of_the_valence_band_top_percent": {"O 2p": 98, "the rest": 1}, "shares_within_0.3_eV_of_the_conduction_band_bottom_percent": {"V 3d": 58, "In 5s": 21, "O 2p": 13, "In 5p": 1, "the rest": 7}, "shares_of_the_highest_filled_state_percent": {"O 2p": 99, "the rest": 1}, "shares_of_the_lowest_empty_state_percent": {"V 3d": 56, "In 5s": 24, "O 2p": 13, "the rest": 8}}, "ground_state": {"method": "r²SCAN", "program": "our DFT code", "energy_above_hull_meV_per_atom": 46, "magnetic_order": "none"}, "run_times": {"this_property": ["Our DFT code, r²SCAN single point with density of states (12 atoms, 6×6×6 k-mesh, 12×12×12 k-mesh for the density of states): 20 s on 16 vCPUs (AMD EPYC)."]}}